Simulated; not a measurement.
{"formula": "C14H13Cl2NO3", "space_group": "P-1", "property": "effective masses", "method": {"name": "r²SCAN+rVV10 without spin–orbit coupling or phonons, as the bare bands' conductivity masses, averaged over each edge's carriers at 300 K", "program": "The DFT code and BoltzTraP2 26.3.1"}, "notes": ["A carrier's mass is the harmonic mean over directions.", "The distance to the next band is the least at one k-point, among the states within 0.1 eV of the edge.", "A density-of-states mass gives the effective density of states at 300 K, and can lie under the conductivity mass where a band isn't parabolic.", "Values are capped at 50 mₑ. A heavier mass is only rough, and the interpolation's noise can make it far too light.", "The remaining notes are on the crystal's structure and ground state.", "In a crystal of molecules, the gap in r²SCAN+rVV10 was typically 35 to 45% narrower than by G₀W₀ in our tests."], "values": {"electron_mass_mₑ": 15, "electron_masses_by_direction_mₑ": {"at 10° from [110]": 7.2, "at 8° from [1−10]": 22, "at 6° from the normal to the ab plane": "over 50"}, "electron_density_of_states_mass_mₑ": 8.4, "effective_density_of_conduction_states_at_300_K_per_cm3": 6.1e+20, "conduction_bottom_at": "Γ", "distance_to_the_next_conduction_band_eV": 0.0, "hole_mass_mₑ": 16, "hole_masses_by_direction_mₑ": {"at 17° from [1−1−1]": 9.6, "at 5° from [1−11]": 14, "at 18° from [11−1]": "over 50"}, "hole_density_of_states_mass_mₑ": 10, "effective_density_of_valence_states_at_300_K_per_cm3": 8.3e+20, "valence_top_at": "Γ", "distance_to_the_next_valence_band_eV": 0.16}, "structure": {"cell": {"a": 8.327, "b": 8.96, "c": 11.496, "alpha": 63.91, "beta": 74.61, "gamma": 61.65}, "sites": [["C", "2i", 0.0034, 0.141, 0.1061], ["C", "2i", 0.0508, 0.5764, 0.8103], ["C", "2i", 0.1386, 0.8242, 0.7827], ["C", "2i", 0.1343, 0.3109, 0.1516], ["C", "2i", 0.1568, 0.1835, 0.1036], ["C", "2i", 0.2041, 0.6297, 0.7921], ["C", "2i", 0.247, 0.4877, 0.4281], ["C", "2i", 0.2472, 0.3863, 0.3651], ["C", "2i", 0.27, 0.1676, 0.7645], ["C", "2i", 0.2951, 0.6338, 0.3546], ["C", "2i", 0.2936, 0.4282, 0.2322], ["C", "2i", 0.2956, 0.3251, 0.1594], ["C", "2i", 0.347, 0.6763, 0.2231], ["C", "2i", 0.3467, 0.5718, 0.1633], ["H", "2i", 0.0598, 0, 0.1125], ["H", "2i", 0.057, 0.7715, 0.9882], ["H", "2i", 0.0769, 0.9207, 0.6903], ["H", "2i", 0.1627, 0.1969, 0.7098], ["H", "2i", 0.2127, 0.4536, 0.5315], ["H", "2i", 0.255, 0.8471, 0.7853], ["H", "2i", 0.2601, 0.073, 0.8637], ["H", "2i", 0.2926, 0.6066, 0.7072], ["H", "2i", 0.2886, 0.5331, 0.875], ["H", "2i", 0.3895, 0.7868, 0.1689], ["H", "2i", 0.3872, 0.6037, 0.0604], ["H", "2i", 0.404, 0.1088, 0.7175], ["H", "2i", 0.4034, 0.1396, 0.0601], ["O", "2i", 0.2565, 0.3324, 0.7644], ["O", "2i", 0.3164, 0.0908, 0.0564], ["O", "2i", 0.4466, 0.2512, 0.1037], ["N", "2i", 0.0749, 0.4279, 0.8028], ["Cl", "2i", 0.1895, 0.2021, 0.4556], ["Cl", "2i", 0.2937, 0.7657, 0.4295]], "relaxed_in": "r²SCAN+rVV10", "starting_structure": "a measured one from the Crystallography Open Database"}, "ground_state": {"method": "r²SCAN+rVV10", "program": "dft", "energy_above_hull_meV_per_atom": 321, "magnetic_order": "none"}, "notes_on_the_results": {"notes": ["Electrons, whose edge lies at Γ: 7.19 mₑ at 10° from [110], 22.2 at 8° from [1−10] and 95 at 6° from the normal to the ab plane, with a harmonic mean of 15.4. Their density-of-states mass, with all bands and valleys, is 8.38 mₑ. At the edge's own wavevector, the next band lies 0.11 eV higher. Among the states within 0.1 eV of the edge, that vertical distance falls to zero.", "Holes, whose edge lies at Γ: 9.60 mₑ at 17° from [1−1−1], 14.2 at 5° from [1−11] and 77 at 18° from [11−1], with a harmonic mean of 16.0. Their density-of-states mass, with all bands and valleys, is 10.3 mₑ. At the edge's own wavevector, the next band lies 0.29 eV lower. Among the states within 0.1 eV of the edge, that vertical distance falls to about 0.16 eV.", "The remaining notes are on the crystal's structure and ground state.", "Its volume ends 7% smaller than in the measured structure from which it began. The calculation leaves out thermal and zero-point expansion."], "on_the_method": {"known_error": "We have no test on crystals of molecules or on bands as narrow as its electrons' and holes', whose masses depend strongly on the functional, and whose real carriers often hop as small polarons."}}, "run_times": {"this_property": ["r²SCAN+rVV10 single point with band energies, 5 runs (66 atoms, 18 k-points): from 6 s (bands at 1 k-point) to 87 s (bands at 320 k-points) on 16 vCPUs, summing to 3.3 min.", "BoltzTraP2, band interpolation and Boltzmann transport (66 atoms, 4 bands, 155 irreducible k-points): 3 s on 4 vCPUs (AMD EPYC).", "Together these used 53 vCPU-minutes."]}}